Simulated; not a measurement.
{"formula": "Pb3BiV3O12", "space_group": "Cc", "property": "relaxed structure and ground state", "method": {"name": "PBEsol", "program": "VASP 6.6.1", "in_general": "The crystal is relaxed with density functional theory in VASP, a plane-wave PAW code, using PBEsol, a GGA functional, with spin. DFT starts from a learned potential's guess (PET-MAD or PET-OMat) where that lies near the starting structure, and from the starting structure too where the guess goes far. A few collinear magnetic orders are tried wherever a moment survives, and the relaxation keeps the starting symmetry unless such an order lowers it. All this is at 0 K, for perfectly ordered crystals, without zero-point energy, spin–orbit coupling, a Hubbard U or long-range dispersion forces. VASP gives the energies, forces and stresses, and our own optimiser moves the atoms and the cell, with the stress corrected for the finite cutoff.", "caveats": ["Spin–orbit coupling, which is left out, may narrow this gap. In our tests on 266 insulators with bismuth, pooled over methods from PBE and r²SCAN to hybrids and G₀W₀, it took 0.45 eV off the gap in the median, and up to 1.7.", "The real crystal is cubic, with Pb and Bi mixed on one site. This is an ordered model of it."]}, "structure": {"cell": {"a": 10.756, "b": 15.204, "c": 9.311, "beta": 125.29}, "sites": [["Pb", "4a", 0, -0.0009, 0], ["Pb", "4a", 0.0806, 0.4229, 0.3454], ["Pb", "4a", 0.0952, 0.2506, 0.6854], ["Bi", "4a", 0.3355, 0.1657, 0.345], ["V", "4a", 0.252, 0.372, 0.099], ["V", "4a", 0.3127, 0.063, 0.9687], ["V", "4a", 0.442, 0.3102, 0.7143], ["O", "4a", 0.0539, 0.1178, 0.1921], ["O", "4a", 0.068, 0.3463, 0.9218], ["O", "4a", 0.1465, 0.0802, 0.7701], ["O", "4a", 0.2516, 0.3291, 0.5695], ["O", "4a", 0.2587, 0.4048, 0.2775], ["O", "4a", 0.2819, 0.0768, 0.1305], ["O", "4a", 0.3129, 0.4571, 0.0366], ["O", "4a", 0.3624, 0.279, 0.156], ["O", "4a", 0.3818, 0.0424, 0.4884], ["O", "4a", 0.4437, 0.1343, 0.9915], ["O", "4a", 0.4764, 0.2058, 0.6719], ["O", "4a", 0.4867, 0.3221, 0.9212]], "relaxed_in": "PBEsol", "starting_structure": "a calculated one from the Materials Project", "before_relaxation": {"space_group": "Cc", "cell": {"a": 11.003, "b": 15.57, "c": 9.503, "beta": 125.3}, "sites": [["Pb", "4a", 0, 0.0002, 0], ["Pb", "4a", 0.0864, 0.4191, 0.3472], ["Pb", "4a", 0.0964, 0.2487, 0.6815], ["Bi", "4a", 0.3428, 0.1626, 0.3451], ["V", "4a", 0.2538, 0.3735, 0.096], ["V", "4a", 0.3171, 0.0626, 0.9686], ["V", "4a", 0.4443, 0.3114, 0.7163], ["O", "4a", 0.055, 0.116, 0.1949], ["O", "4a", 0.0702, 0.3467, 0.9161], ["O", "4a", 0.1553, 0.0787, 0.7672], ["O", "4a", 0.2532, 0.3279, 0.5711], ["O", "4a", 0.2575, 0.405, 0.2728], ["O", "4a", 0.2792, 0.0784, 0.1244], ["O", "4a", 0.314, 0.4598, 0.0364], ["O", "4a", 0.3662, 0.2824, 0.1552], ["O", "4a", 0.3874, 0.0427, 0.491], ["O", "4a", 0.4486, 0.1339, 0.9962], ["O", "4a", 0.4806, 0.208, 0.675], ["O", "4a", 0.4862, 0.3248, 0.9222]]}}, "values": {"volume_Å3_per_atom": 16.35, "density_g_per_cm3": 6.28, "formation_energy_eV_per_atom": -1.965, "band_gap_eV": 2.53, "least_direct_gap_eV": 2.65, "magnetic_order": "none"}, "notes_on_the_results": {"notes": ["Relaxed Pb₃BiV₃O₁₂: space group Cc, 38 atoms in the primitive cell, 16.35 Å³ per atom, 6.28 g/cm³", "Neighbours: Pb1 and Pb3 have 6 O at 2.31 to 2.79 Å. Pb2 has 6 O (3 at 2.31 to 2.37 and 3 at 2.66 to 2.77 Å). Bi has 6 O (3 at 2.18 to 2.20 and 3 at 2.57 to 2.60 Å). V1, V2 and V3 have 4 O at 1.69 to 1.74 Å [VO₄ tetrahedron, angles 107 to 114°]. O1, O8 and O11 have 1 V at 1.72 to 1.73 Å, 1 Pb at 2.36 to 2.40 Å and 1 Bi at 2.57 to 2.60 Å. O2, O6 and O9 have 1 V at 1.73 to 1.74 Å, 1 Bi at 2.18 to 2.20 Å (V–O–Bi 142 to 143°) and 1 Pb at 2.77 to 2.79 Å. O3, O4, O7, O10 and O12 have 1 V at 1.69 to 1.70 Å and 2 Pb (1 at 2.31 to 2.38 and 1 at 2.66 to 2.77 Å). O5 has 1 V at 1.70 Å and 2 Pb at 2.35 and 2.64 Å. The shortest Pb–V distance is 3.66 Å and Bi–V 3.66 Å.", "Formation energy: −1.965 eV per atom, from fcc Pb (space group Fm-3m), rhombohedral Bi (space group R-3m), bcc V (space group Im-3m) and O₂ molecules.", "Magnetism: no moments survive from a start with parallel spins.", "Band gap (PBEsol): 2.53 eV, indirect, from the zone-boundary point k = (1, 0, −0.5) to a point near k = (0.03, 0, 0.39). The least direct gap is 2.65 eV, at a point near k = (0.01, 0.89, −0.4). Spin–orbit coupling, which is left out, may narrow this gap. In our tests on 266 insulators with bismuth, pooled over methods from PBE and r²SCAN to hybrids and G₀W₀, it took 0.45 eV off the gap in the median, and up to 1.7. Here k is in the reciprocal axes of the conventional cell."]}, "run_times": {"this_calculation": ["The learned potential PET-OMat, first guess at the structure, which DFT may not use (38 atoms): 11 s on 4 vCPUs (AMD EPYC).", "VASP, PBEsol single point, 2 runs (38 atoms): 2.8 min (8 k-points, spin-polarised, light settings) and 7.0 min (36 k-points) on 32 vCPUs (AMD EPYC).", "The learned potential PET-OMat, finite-difference Hessian to precondition DFT's relaxation (38 atoms): 21 s on 4 vCPUs (AMD EPYC).", "VASP, PBEsol relaxation (38 atoms, 8 k-points, 5 steps): 7.5 min on 32 vCPUs (Intel Xeon).", "VASP, PBEsol single point with band energies (38 atoms, 3×3×3 k-mesh, bands at 153 k-points): 45 min on 32 vCPUs (Intel Xeon).", "Together these used 33 vCPU-hours."]}}